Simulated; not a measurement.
{"step": "CH3CH2CH2CH3* → CH3CH2CH2CH2* + H*", "face": "HfSi(210)", "about": "Part of a network of reactions for the thermal atomic layer deposition of HfSi on itself. The slab was cut from the crystal at rev-vdW-DF2's lattice (a = 6.878, b = 3.778, c = 5.234 Å), and is 6.0 Å thick, with its lowest 42% of atoms held and Si outermost. In rev-vdW-DF2 it had the lowest surface energy of 39 endings of 9 low-index faces that aren't polar, each in its smallest cell, at chemical potentials midway between those of the film's equilibria with its two neighbouring solids. In rev-vdW-DF2's tests of this slab with Cl, CO and an adatom, a finer k-mesh than the energies' moved an energy of adsorption by up to 0.004 eV (0.2%), a wider cell (where the site was the same) by 0.009 eV (0.5%), and more held layers by 0.07 eV (4.1%), where the percentages are of those energies' mean size.", "method": "Plane-wave PAW DFT in our DFT code. rev-vdW-DF2 made the structures and vibrations, from starts that learned potentials proposed, and r²SCAN+rVV10, optB88-vdW and RPBE are single points on those structures. optB88-vdW is close kin to rev-vdW-DF2, so their agreement shows little, and RPBE has no dispersion, so it binds large fragments too weakly. A star marks what is adsorbed. Each fragment is alone in its cell on a clean face, where a film that grows is crowded and rough. Energies are electronic, with no zero-point energy unless they say so. The slab is Hf24Si24, with its lowest 20 atoms held, in a cell of 1.07 nm² by 25 Å, with a dipole correction. Its k-mesh is 2×2 shifted for structures and 3×3 for energies, which are extrapolated from a Gaussian smearing of 0.2 eV. Each energy had a search for lower electronic states. rev-vdW-DF2's also tested for a magnet, and the other methods have spin only where it found one. Wavenumbers are with the slab held still, so by the reduced mass the stretch of a bond to one of its atoms is too low, by up to about half where that atom is much the lighter. Reactants and products are each at their lowest found, and apart, from runs that aren't among those timed here. Free molecules and solids were relaxed in rev-vdW-DF2 too, in cells and meshes of their own, and each method has one cutoff for them and the slab. Atoms count as bonded within 1.22 times the sum of their covalent radii plus 0.1 Å, and hollows of different stacking aren't told apart.", "search": "The learned potential PET-MAD began 18 scans and 40 guesses with the bonds half made, and refined the lowest, which it also tried at 24 other places. Another learned potential climbed from 32 copies of the lowest tops. DFT tried 4 of the lowest paths, and a lower one may exist. Moves between sites and conformers are taken to be faster than the step. One calculator jumped between all these structures, which is the likely cause of any warning on its trajectory's energy.", "known_errors": ["Against 15 barriers of small molecules on Ru, Rh, Ir and NiAl, derived from measurements (three are those of functionals that match molecular beams, one of them RPBE), the mean absolute error was 0.41 eV (46% of the mean size) in rev-vdW-DF2, 0.50 (55%) in r²SCAN+rVV10, 0.35 (39%) in optB88-vdW and 0.16 (18%) in RPBE. On average rev-vdW-DF2 put the 7 from the gas 0.56 eV (77%) too low, the 5 splittings on the surface 0.29 eV (31%) too low and the 3 recombinations 0.28 eV (22%) too high. In rev-vdW-DF2, 29 differences between them of over 0.2 eV (0.87 on average) were 58% off, and 86% had the right sign. So rev-vdW-DF2 missed our pass mark (0.2 eV and 25%, with differences under 50% off and 85% right in sign). RPBE met it. Trends between faces are barely tested. No measured case had a halogen, a precursor or a large ligand, or was on Mo or a silicide.", "A random 162 steps were searched again on PET-MAD alone, about three times as hard and from another seed. In rev-vdW-DF2 its top was over 0.1 eV lower (about 14% of a typical barrier) in 24, and that much higher in 11. Only 10 of the lower ones were converged saddles that lead to the products, and those were at most 0.5 eV lower.", "As a test of the program alone, VASP made r²SCAN+rVV10 single points on the same structures for 1099 steps of smaller fragments without spin. Its barriers differed from our DFT code's by a mean 0.004 eV (0.6% of their mean size), and by at most 0.03."], "outcome": "The top is a saddle that was converged on DFT's forces, with a negative curvature along its mode. DFT relaxations from its two sides gave the structures before and after it. Those could stop at 0.05 eV/Å, so either may be a shelf and no true minimum.", "top_above_the_reactants_eV": {"rev-vdW-DF2": 1.01, "r²SCAN+rVV10": 1.06, "optB88-vdW": 1.09, "RPBE": 1.26, "range": "0.25 eV, 23% of their mean size (0.08 eV without RPBE)"}, "top_above_the_free_molecule_eV": {"rev-vdW-DF2": 0.46, "r²SCAN+rVV10": 0.46, "optB88-vdW": 0.47, "RPBE": 1.44, "range": "0.98 eV, 139% of their mean size (0.01 eV without RPBE)", "signs": "agree"}, "reaction_energy_eV": {"rev-vdW-DF2": 0.51, "r²SCAN+rVV10": 0.52, "optB88-vdW": 0.58, "RPBE": 0.93, "range": "0.42 eV, 66% of their mean size (0.07 eV without RPBE)", "signs": "agree"}, "rates": {"about": "By transition-state theory, at kT/h over the highest in free energy of the top and the two sides, with no tunnelling, diffusion or count of equivalent paths. Where two fragments meet, a constant is per site, and is to be multiplied by both coverages. The adsorbate's atoms vibrate harmonically on a rigid slab, with imaginary modes and those under 50 cm⁻¹ raised to that, which understates the entropy of what is loosely bound.", "°C": [200, 300, 400], "forward": {"rev-vdW-DF2_zero_point_change_to_the_top_eV": -0.17, "rev-vdW-DF2_prefactor_over_the_top_at_300_°C_per_s": "6.5e+11", "log10_rate_constant_per_s": {"rev-vdW-DF2": [2.9, 4.5, 5.6], "r²SCAN+rVV10": [2.3, 4.0, 5.2], "optB88-vdW": [2.0, 3.8, 5.0], "RPBE": [0.2, 2.3, 3.7], "range": [2.7, 2.2, 1.9], "range_without_RPBE": [0.9, 0.7, 0.6]}}, "backward": {"rev-vdW-DF2_zero_point_change_to_the_top_eV": -0.04, "rev-vdW-DF2_prefactor_over_the_top_at_300_°C_per_s": "2.7e+13", "log10_rate_constant_per_s": {"rev-vdW-DF2": [8.5, 9.4, 10.1], "r²SCAN+rVV10": [8.0, 9.0, 9.7], "optB88-vdW": [8.3, 9.3, 9.9], "RPBE": [10.2, 10.9, 11.3], "range": [2.2, 1.9, 1.6], "range_without_RPBE": [0.5, 0.4, 0.4]}}, "from_the_gas": {"about": "Of an ideal gas that is trapped at every collision, and then either leaves or takes this step, on 15 sites a nm².", "collisions_per_site_and_s_at_10_Pa": [11000.0, 9600.0, 8900.0], "log10_chance_per_collision": {"rev-vdW-DF2": [-7.7, -7.0, -6.4], "r²SCAN+rVV10": [-7.7, -7.0, -6.4], "optB88-vdW": [-7.9, -7.1, -6.5], "RPBE": [-18.1, -15.6, -13.8], "range": [10.4, 8.6, 7.4], "range_without_RPBE": [0.2, 0.1, 0.1]}}}, "in_rev-vdW-DF2": {"apart": {"CH3CH2CH2CH3*": "C to 1 Hf; H to 1 Hf", "CH3CH2CH2CH2*": "C to 1 Hf and 1 Si; H to 1 Hf", "H*": "H to 2 Hf"}, "along_the_path": {"before": {"eV_against_the_top_on_the_structures_mesh": -0.96, "parting_C1–H3_Å": 1.1, "bonded": "H to 1 Hf"}, "top": {"eV_against_the_top_on_the_structures_mesh": 0.0, "parting_C1–H3_Å": 1.67, "bonded": "C to 1 Hf (×2); H to 2 Hf; H to 1 Hf"}, "after": {"eV_against_the_top_on_the_structures_mesh": -0.51, "parting_C1–H3_Å": 2.53, "bonded": "C to 2 Hf; H to 2 Hf; C to 1 Hf; H to 1 Hf"}}, "at_the_top": {"bonds_to_the_slab_Å": {"C1–Hf(s)": [2.4], "H3–Hf(s)": [1.93, 2.33], "C5–Hf(s)": [2.65], "H6–Hf(s)": [2.12]}, "own_bonds_Å": {"C1–C5": 1.51, "C5–H6": 1.16, "C5–C8": 1.53, "C8–C11": 1.52}, "bader_charge_e": -0.56, "bader_charges_e": {"C1": -0.27, "C5": -0.02, "C8": 0.06, "C11": 0.02}, "work_function_eV": {"clean": 4.4, "with_it": 3.92}, "d_band_centre_of_the_bonded_atoms_when_clean_eV": 1.42, "largest_move_of_a_slab_atom_Å": 0.26, "wavenumbers_cm-1": "983i 42 58 107 115 152 217 258 267 398 449 530 685 737 827 858 979 1002 1020 1045 1081 1145 1241 1267 1289 1313 1360 1398 1423 1441 1443 1514 1518 2343 2916 2924 2956 2969 2986 2987 3010 3046", "structure_Å": "C1 0.00 0.00 2.03; H2 1.02 -0.36 2.22; H3 -0.55 -0.76 0.66; H4 -0.72 -0.66 2.52; C5 -0.21 1.45 2.39; H6 -0.16 2.18 1.49; H7 -1.23 1.63 2.76; C8 0.84 2.05 3.34; H9 0.77 1.52 4.30; H10 1.84 1.83 2.93; C11 0.67 3.55 3.53; H12 1.42 3.96 4.22; H13 0.78 4.09 2.57; H14 -0.32 3.80 3.93; Hf(s) -0.04 0.90 -0.19; Hf(s) -2.11 -1.58 -0.86"}}, "notes": ["In RPBE the reactant lies above the free molecule at this structure, so that method's rates here mean little.", "No barrier was sought between the gas and its adsorbed state."], "run_times": ["a search for a fragment's poses with the learned potential PET-MAD (62 atoms): 571 s on 16 vCPUs (Intel Xeon).", "a search for a step's saddles with the learned potential PET-MAD (62 atoms): 817 s on 16 vCPUs (Intel Xeon).", "rev-vdW-DF2 search for a saddle and its ends in our DFT code, with the learned potential PET-MAD choosing the steps, 2 runs (62 atoms): 514 to 1,259 s each on 16 vCPUs (AMD EPYC, Intel Xeon).", "rev-vdW-DF2 relaxation of a slab in our DFT code (48 atoms): 69 s on 16 vCPUs (Intel Xeon).", "rev-vdW-DF2 single point on a slab in our DFT code, with a search for lower electronic states, 3 runs (48 to 62 atoms): 46 to 343 s each on 16 vCPUs (AMD EPYC).", "r²SCAN+rVV10 single point on a slab in our DFT code, with a search for lower electronic states, 2 runs (48 to 62 atoms): 94 to 97 s each on 16 vCPUs (AMD EPYC).", "optB88-vdW single point on a slab in our DFT code, with a search for lower electronic states, 2 runs (48 to 62 atoms): 55 to 68 s each on 16 vCPUs (Intel Xeon).", "RPBE single point on a slab in our DFT code, with a search for lower electronic states, 2 runs (48 to 62 atoms): 33 to 38 s each on 16 vCPUs (AMD EPYC).", "searches for saddles and their ends with a learned potential, and not DFT (62 atoms): 21 s on one shared H100.", "rev-vdW-DF2 force constants of an adsorbate by finite differences in our DFT code, 3 runs (62 atoms): 289 to 739 s each on 16 vCPUs (AMD EPYC, Intel Xeon)."]}